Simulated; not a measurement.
{"formula": "MgInBr3", "space_group": "Pnma", "property": "infrared spectrum", "method": {"name": "r²SCAN+rVV10, from the harmonic vibrations at Γ and the Born charges, with the response to a field in r²SCAN", "program": "dft", "known_error": "In our tests of r²SCAN on 200 measured infrared and Raman lines of 41 crystals, half of the frequencies were within 1.6% and nine in ten within 7%, soft ones worst, but no intensity was compared with a measurement."}, "notes": ["By symmetry, the optical modes are 10Ag + 5B1g + 10B2g + 5B3g, seen in Raman spectra alone; 9B1u + 4B2u + 9B3u, seen in infrared spectra alone; and 5Au, seen in neither.", "Only a few kinds of bond are examined in naming a mode's motion, so it may also stretch others.", "The lines are at their harmonic, transverse frequencies. Stability away from Γ wasn't calculated. Intensities are areas, averaged over directions and for a mole of the formula as it's written. A relative one has the largest as 100, and is null where symmetry forbids the line. Brackets give the direction of the field that is absorbed. Only the main shares of the kinetic energy are given.", "The remaining notes are on the crystal's structure and ground state.", "The gap of a halide in r²SCAN+rVV10 is typically 25 to 35% too narrow, by our tests."], "caution": "Some of these results are doubtful; see the notes after them.", "values": {"infrared_active_lines": 22, "strongest_line_cm-1": 198, "its_intensity_km_per_mol": 275, "total_intensity_km_per_mol": 1013, "highest_polar_longitudinal_frequency_cm-1": 297, "lines": [{"frequency_cm-1": 28, "symmetry": "Ag", "relative_intensity": null, "raman_active": true, "kinetic_energy": "In 86%"}, {"frequency_cm-1": 29, "symmetry": "B1g", "relative_intensity": null, "raman_active": true, "kinetic_energy": "In 88%"}, {"frequency_cm-1": 29, "symmetry": "Au", "relative_intensity": null, "raman_active": false, "kinetic_energy": "Br 55%, In 38%"}, {"frequency_cm-1": 33, "symmetry": "B1u (∥ c)", "relative_intensity": 0, "raman_active": false, "kinetic_energy": "Br 74%, In 16%"}, {"frequency_cm-1": 36, "symmetry": "B3g", "relative_intensity": null, "raman_active": true, "kinetic_energy": "In 98%"}, {"frequency_cm-1": 37, "symmetry": "B3u (∥ a)", "relative_intensity": 13, "raman_active": false, "kinetic_energy": "In 73%, Br 27%"}, {"frequency_cm-1": 39, "symmetry": "B2u (∥ b)", "relative_intensity": 10, "raman_active": false, "kinetic_energy": "In 65%, Br 31%"}, {"frequency_cm-1": 40, "symmetry": "Au", "relative_intensity": null, "raman_active": false, "kinetic_energy": "In 61%, Br 34%"}, {"frequency_cm-1": 48, "symmetry": "Ag", "relative_intensity": null, "raman_active": true, "kinetic_energy": "In 82%, Br 16%"}, {"frequency_cm-1": 48, "symmetry": "B1u (∥ c)", "relative_intensity": 16, "raman_active": false, "kinetic_energy": "In 59%, Br 39%"}, {"frequency_cm-1": 49, "symmetry": "B2g", "relative_intensity": null, "raman_active": true, "kinetic_energy": "Br 53%, In 46%"}, {"frequency_cm-1": 50, "symmetry": "B3u (∥ a)", "relative_intensity": 12, "raman_active": false, "kinetic_energy": "In 54%, Br 45%"}, {"frequency_cm-1": 51, "symmetry": "Ag", "relative_intensity": null, "raman_active": true, "kinetic_energy": "Br 80%"}, {"frequency_cm-1": 54, "symmetry": "B2g", "relative_intensity": null, "raman_active": true, "kinetic_energy": "Br 50%, In 42%"}, {"frequency_cm-1": 55, "symmetry": "B3u (∥ a)", "relative_intensity": 0, "raman_active": false, "kinetic_energy": "Br 73%"}, {"frequency_cm-1": 62, "symmetry": "B1u (∥ c)", "relative_intensity": 12, "raman_active": false, "kinetic_energy": "Br 52%, In 48%"}, {"frequency_cm-1": 63, "symmetry": "B1g", "relative_intensity": null, "raman_active": true, "kinetic_energy": "Br 85%"}, {"frequency_cm-1": 67, "symmetry": "B3g", "relative_intensity": null, "raman_active": true, "kinetic_energy": "Br 90%"}, {"frequency_cm-1": 69, "symmetry": "B2g", "relative_intensity": null, "raman_active": true, "kinetic_energy": "In 72%, Br 25%"}, {"frequency_cm-1": 71, "symmetry": "B3u (∥ a)", "relative_intensity": 22, "raman_active": false, "kinetic_energy": "Br 76%, In 23%"}, {"frequency_cm-1": 74, "symmetry": "B2u (∥ b)", "relative_intensity": 14, "raman_active": false, "kinetic_energy": "Br 93%"}, {"frequency_cm-1": 76, "symmetry": "Ag", "relative_intensity": null, "raman_active": true, "kinetic_energy": "Br 88%"}, {"frequency_cm-1": 77, "symmetry": "Au", "relative_intensity": null, "raman_active": false, "kinetic_energy": "Br 98%"}, {"frequency_cm-1": 78, "symmetry": "B1g", "relative_intensity": null, "raman_active": true, "kinetic_energy": "Br 88%"}, {"frequency_cm-1": 81, "symmetry": "B3g", "relative_intensity": null, "raman_active": true, "kinetic_energy": "Br 92%"}, {"frequency_cm-1": 88, "symmetry": "B1u (∥ c)", "relative_intensity": 0, "raman_active": false, "kinetic_energy": "Br 61%, In 39%"}, {"frequency_cm-1": 88, "symmetry": "B2g", "relative_intensity": null, "raman_active": true, "kinetic_energy": "Br 89%"}, {"frequency_cm-1": 89, "symmetry": "B2u (∥ b)", "relative_intensity": 0, "raman_active": false, "kinetic_energy": "Br 99%"}, {"frequency_cm-1": 89, "symmetry": "Ag", "relative_intensity": null, "raman_active": true, "kinetic_energy": "Br 95%"}, {"frequency_cm-1": 90, "symmetry": "Au", "relative_intensity": null, "raman_active": false, "kinetic_energy": "Br 99%"}, {"frequency_cm-1": 92, "symmetry": "B3g", "relative_intensity": null, "raman_active": true, "kinetic_energy": "Br 99%"}, {"frequency_cm-1": 93, "symmetry": "B1g", "relative_intensity": null, "raman_active": true, "kinetic_energy": "Br 99%"}, {"frequency_cm-1": 95, "symmetry": "Ag", "relative_intensity": null, "raman_active": true, "kinetic_energy": "Br 87%"}, {"frequency_cm-1": 96, "symmetry": "B2g", "relative_intensity": null, "raman_active": true, "kinetic_energy": "Br 77%, In 19%"}, {"frequency_cm-1": 98, "symmetry": "B3u (∥ a)", "relative_intensity": 4, "raman_active": false, "kinetic_energy": "Br 96%"}, {"frequency_cm-1": 110, "symmetry": "B2g", "relative_intensity": null, "raman_active": true, "kinetic_energy": "Br 90%"}, {"frequency_cm-1": 110, "symmetry": "B1u (∥ c)", "relative_intensity": 0, "raman_active": false, "kinetic_energy": "Br 94%"}, {"frequency_cm-1": 112, "symmetry": "B3u (∥ a)", "relative_intensity": 0, "raman_active": false, "kinetic_energy": "Br 97%"}, {"frequency_cm-1": 122, "symmetry": "B1u (∥ c)", "relative_intensity": 0, "raman_active": false, "kinetic_energy": "Br 97%"}, {"frequency_cm-1": 127, "symmetry": "Ag", "relative_intensity": null, "raman_active": true, "kinetic_energy": "Br 97%"}, {"frequency_cm-1": 132, "symmetry": "B2g", "relative_intensity": null, "raman_active": true, "kinetic_energy": "Br 95%"}, {"frequency_cm-1": 143, "symmetry": "B1u (∥ c)", "relative_intensity": 0, "raman_active": false, "kinetic_energy": "Br 99%"}, {"frequency_cm-1": 145, "symmetry": "B2g", "relative_intensity": null, "raman_active": true, "kinetic_energy": "Br 98%"}, {"frequency_cm-1": 146, "symmetry": "B3u (∥ a)", "relative_intensity": 0, "raman_active": false, "kinetic_energy": "Br 100%"}, {"frequency_cm-1": 146, "symmetry": "Ag", "relative_intensity": null, "raman_active": true, "kinetic_energy": "Br 100%"}, {"frequency_cm-1": 197, "symmetry": "Au", "relative_intensity": null, "raman_active": false, "kinetic_energy": "Mg 86%", "motion": "stretches Mg–Br"}, {"frequency_cm-1": 198, "symmetry": "B2u (∥ b)", "relative_intensity": 100, "raman_active": false, "kinetic_energy": "Mg 86%", "motion": "stretches Mg–Br"}, {"frequency_cm-1": 200, "symmetry": "B3g", "relative_intensity": null, "raman_active": true, "kinetic_energy": "Mg 83%, Br 17%", "motion": "stretches Mg–Br"}, {"frequency_cm-1": 200, "symmetry": "B1g", "relative_intensity": null, "raman_active": true, "kinetic_energy": "Mg 83%, Br 17%", "motion": "stretches Mg–Br"}, {"frequency_cm-1": 232, "symmetry": "B3u (∥ a)", "relative_intensity": 80, "raman_active": false, "kinetic_energy": "Mg 88%", "motion": "stretches Mg–Br"}, {"frequency_cm-1": 233, "symmetry": "B1u (∥ c)", "relative_intensity": 19, "raman_active": false, "kinetic_energy": "Mg 86%", "motion": "stretches Mg–Br"}, {"frequency_cm-1": 233, "symmetry": "Ag", "relative_intensity": null, "raman_active": true, "kinetic_energy": "Mg 84%, Br 15%", "motion": "stretches Mg–Br"}, {"frequency_cm-1": 235, "symmetry": "B2g", "relative_intensity": null, "raman_active": true, "kinetic_energy": "Mg 84%, Br 15%", "motion": "stretches Mg–Br"}, {"frequency_cm-1": 266, "symmetry": "B1u (∥ c)", "relative_intensity": 60, "raman_active": false, "kinetic_energy": "Mg 91%", "motion": "stretches Mg–Br"}, {"frequency_cm-1": 273, "symmetry": "Ag", "relative_intensity": null, "raman_active": true, "kinetic_energy": "Mg 92%", "motion": "stretches Mg–Br"}, {"frequency_cm-1": 283, "symmetry": "B2g", "relative_intensity": null, "raman_active": true, "kinetic_energy": "Mg 91%", "motion": "stretches Mg–Br"}, {"frequency_cm-1": 294, "symmetry": "B3u (∥ a)", "relative_intensity": 3, "raman_active": false, "kinetic_energy": "Mg 88%", "motion": "stretches Mg–Br"}]}, "structure": {"cell": {"a": 9.415, "b": 3.926, "c": 15.235}, "sites": [["Mg", "4c", 0.1612, 0.25, 0.0553], ["In", "4c", 0.4666, 0.25, 0.8248], ["Br", "4c", 0.0241, 0.25, 0.8982], ["Br", "4c", 0.1725, 0.25, 0.4977], ["Br", "4c", 0.2752, 0.25, 0.2108]], "relaxed_in": "r²SCAN+rVV10", "starting_structure": "a measured one from the Crystallography Open Database"}, "ground_state": {"method": "r²SCAN+rVV10", "program": "dft", "energy_above_hull_meV_per_atom": 4, "magnetic_order": "none"}, "notes_on_the_results": {"notes": ["The second strongest line, at 232 cm⁻¹, is 80% as strong as the strongest, so a small error could make them change places.", "The Born charges, as means over directions and each element's atoms, are 2.27 for Mg, 2.23 for In and −1.50 for Br. A line's dipole needn't follow from the mean Born charges, since their principal values run from −2.35 to −1.13 for Br."]}, "run_times": {"this_property": ["r²SCAN+rVV10 finite-difference Γ-point phonons with their ground state (20 atoms, 36 k-points): 2.1 min on 16 vCPUs (AMD EPYC).", "r²SCAN DFPT permittivity and Born charges with their ground state (20 atoms, 36 k-points, further k-points of its own for the field's response): 47 s on 16 vCPUs (AMD EPYC).", "Together these used 46 vCPU-minutes."]}}